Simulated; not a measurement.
{"formula": "TlTa(PO4)2", "space_group": "C2/m", "property": "Bader charges", "method": {"name": "r²SCAN, with Bader's analysis of the density", "program": "our DFT code", "known_error": "In our tests on over 100 crystals, our DFT code's and VASP's mean charges of an element differed by 0.01 e in the median, and by about 0.3 e at most, in perchlorates, where our DFT code's match a calculation with all the electrons."}, "notes": ["Sites are numbered by element in the order of the structure's list, and are given only where an element's atoms differ by 0.05 e or more.", "A Bader charge is not an oxidation state: in a salt it's usually smaller, and in an alloy it also counts how the atoms share the space.", "Our own script averages the atoms' charges, and gives any maximum of the density on a bond between two like atoms of a non-metal or metalloid to those atoms.", "The values leave out spin–orbit coupling.", "The remaining notes are on the crystal's structure and ground state.", "In a wide-gap oxide of Ti, V, Nb, Ta, Mo or W, the gap in r²SCAN is typically 0 to 15% below the measured edge of absorption, by our tests."], "values": {"mean_charges_e": {"Tl": 0.89, "Ta": 3.16, "P": 3.89, "O": -1.48}, "charges_of_unlike_sites_e": {"O1": -1.45, "O2": -1.53, "O3": -1.47}, "mean_basin_volumes_Å3": {"Tl": 31.8, "Ta": 8.8, "P": 2.9, "O": 16.6}}, "structure": {"cell": {"a": 8.645, "b": 5.238, "c": 8.365, "beta": 92.91}, "sites": [["Tl", "2a", 0, 0, 0], ["Ta", "2c", 0, 0, 0.5], ["P", "4i", 0.3561, 0, 0.7044], ["O", "4i", 0.2136, 0, 0.5826], ["O", "4i", 0.3162, 0, 0.8741], ["O", "8j", 0.0465, 0.2633, 0.341]], "relaxed_in": "r²SCAN", "starting_structure": "a calculated one from the Open Quantum Materials Database"}, "ground_state": {"method": "r²SCAN", "program": "our DFT code", "energy_above_hull_meV_per_atom": 0, "magnetic_order": "none"}, "notes_on_the_results": {"notes": ["The basins leave out 5% of the cell, where the density is under 0.001 electrons per bohr³.", "The remaining notes are on the crystal's structure and ground state.", "An estimate puts this formula's other structure higher. It rests on a stored DFT result in our DFT code's r²SCAN+rVV10, shifted by a fit to the scale of our DFT code's r²SCAN. Only the shift depends on a structure that a learned potential relaxed."]}, "run_times": {"this_property": ["Our DFT code, r²SCAN single point with Bader charges (12 atoms, 243 k-points): 38 s on 4 vCPUs (Intel Xeon)."]}}